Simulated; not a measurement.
{"material": "Sr(111) on PtSi(011) (MnP structure)", "family": "metal films on ceramics with which they would react", "design": {"metal": "Sr(111)", "substrate": "PtSi(011)"}, "interface": "Sr(111) on PtSi(011) (MnP structure)", "metal_structure": "fcc", "model": "A clean film on a clean face, at 0 K. It is strained to a common cell with at least six of its atoms to a layer, and never to a smaller one or a multiple of that, even where the two lattices match, so it usually meets the face at many different sites. The work of adhesion is the work to part them, or twice the metal's surface energy if that is less. The contact angle follows from it by the Young–Dupré equation.", "method": "r²SCAN+rVV10 with PAW at 450 eV, in the DFT code. The learned potential PET-MAD searched for the face's reconstruction and the film's placing, and DFT relaxed the lowest that it found, with the ceramic's lower half held and the film's outer layers rigid. There is no dipole correction. Each material's crystal and surface energy, and an insulator's band edges, were calculated once beforehand, and aren't among this design's timed runs.", "check_against_measurements": {"summary": "This method failed its check. On 45 pairs that would react, changes in the work of adhesion were 1.3 J/m² from those of liquid drops, mostly read at second hand, where 0.45 was allowed and predicting none gives 0.94. Under half of the large changes had the right sign. The drops' works were divided by 0.78, for temperature. A real drop lies on the products of its reaction, while this film lies on the unreacted crystal. The angle was not scored, and the height and any barrier are unchecked.", "properties": {}}, "known_limit": "The work to part is the strained film's, while the metal's surface energy is the unstrained one. The contact angle, the cap on the work of adhesion and any interface energy therefore mix the two, and may be biased where the strain changes the film's area by over 5%, as it does in this cell. The size of that bias wasn't calculated.", "work_of_adhesion_J_per_m2": 0.86, "work_to_part_J_per_m2": 2.51, "work_to_part_before_sides_relax_J_per_m2": 2.67, "work_to_part_by_PET_MAD_J_per_m2": 2.04, "given_back_as_sides_relax_J_per_m2": {"film": 0.09, "ceramic": 0.06}, "contact_angle_degrees": 0, "metal_surface_energy_J_per_m2": 0.43, "ceramic_surface_energy_mean_of_both_faces_J_per_m2": 1.5, "first_layer_above_highest_ceramic_atom_angstrom": 1.99, "first_layer_to_nearest_ceramic_atom": {"Sr–Si": {"least_angstrom": 3.0, "mean_angstrom": 3.14, "film_atoms": 8, "film_atoms_near_the_least": 8, "near_means_within_angstrom": 0.35}, "Sr–Pt": {"least_angstrom": 2.99, "mean_angstrom": 3.23, "film_atoms": 8, "film_atoms_near_the_least": 5, "near_means_within_angstrom": 0.35}}, "in_the_top_angstrom_of_a_cell_of_the_bare_face": "2 Si and 2 Pt", "area_angstrom2": 116.6, "film_principal_strains": [-0.0204, -0.0658], "angle_as_laid_between_film_shortest_in_plane_bond_and_face_shortest_repeat_degrees": 0.0, "k_mesh": [4, 2, 1], "crystals": ["PtSi is indexed in Pnma, with a = 5.602 Å, b = 3.598 Å, c = 5.934 Å, as DFT relaxed it. It started from the Crystallography Open Database's entry 2106969, which PET-MAD relaxed first."], "structure_relaxed_by_PET_MAD": {"cell_angstrom": [[0.0, 6.94, 0.0], [-16.807, 0.0, 0.0], [0.0, 0.0, 31.838]], "elements": ["Si", "Si", "Si", "Si", "Si", "Si", "Pt", "Pt", "Pt", "Pt", "Pt", "Pt", "Pt", "Pt", "Pt", "Pt", "Pt", "Pt", "Si", "Si", "Si", "Si", "Si", "Si", "Si", "Si", "Si", "Si", "Si", "Si", "Pt", "Pt", "Pt", "Pt", "Pt", "Pt", "Pt", "Pt", "Pt", "Pt", "Pt", "Pt", "Si", "Si", "Si", "Si", "Si", "Si", "Si", "Si", "Si", "Si", "Si", "Si", "Pt", "Pt", "Pt", "Pt", "Pt", "Pt", "Pt", "Pt", "Pt", "Pt", "Pt", "Pt", "Si", "Si", "Si", "Si", "Si", "Si", "Sr", "Sr", "Sr", "Sr", "Sr", "Sr", "Sr", "Sr", "Sr", "Sr", "Sr", "Sr", "Sr", "Sr", "Sr", "Sr", "Sr", "Sr", "Sr", "Sr", "Sr", "Sr", "Sr", "Sr", "Sr", "Sr", "Sr", "Sr", "Sr", "Sr", "Sr", "Sr"], "positions_angstrom": [[-9.383, 2.981, 5.501], [-3.781, 2.981, 5.501], [-14.986, 2.981, 5.501], [-10.222, 6.449, 5.5], [-4.62, 6.449, 5.5], [-15.825, 6.449, 5.5], [-8.416, 5.042, 6.463], [-2.814, 5.042, 6.463], [-14.018, 5.042, 6.463], [-11.189, 1.569, 6.464], [-5.586, 1.569, 6.464], [-16.791, 1.569, 6.464], [-5.563, 4.416, 6.581], [-16.767, 4.416, 6.581], [-11.165, 4.416, 6.581], [-8.44, 0.948, 6.579], [-2.838, 0.948, 6.579], [-14.042, 0.948, 6.579], [-7.392, 2.991, 7.358], [-1.79, 2.991, 7.358], [-12.995, 2.991, 7.358], [-6.612, 6.46, 7.358], [-1.009, 6.46, 7.358], [-12.214, 6.46, 7.358], [-9.465, 4.65, 8.529], [-3.863, 4.65, 8.529], [-15.067, 4.65, 8.529], [-10.143, 1.18, 8.53], [-4.541, 1.18, 8.53], [-15.745, 1.18, 8.53], [-8.436, 6.689, 9.333], [-2.833, 6.689, 9.333], [-14.038, 6.689, 9.333], [-11.172, 3.218, 9.333], [-5.57, 3.218, 9.333], [-16.774, 3.218, 9.333], [-5.629, 6.134, 9.609], [-0.022, 6.13, 9.608], [-11.242, 6.111, 9.64], [-8.368, 2.649, 9.655], [-2.772, 2.647, 9.638], [-13.986, 2.673, 9.608], [-7.369, 4.703, 10.439], [-1.766, 4.701, 10.443], [-12.948, 4.686, 10.559], [-6.649, 1.22, 10.522], [-1.037, 1.221, 10.514], [-12.244, 1.236, 10.389], [-9.364, 6.392, 11.671], [-3.774, 6.346, 11.646], [-14.98, 6.314, 11.644], [-10.22, 2.909, 11.668], [-4.602, 2.864, 11.652], [-15.79, 2.852, 11.624], [-8.377, 1.522, 12.581], [-2.765, 1.45, 12.452], [-13.96, 1.444, 12.273], [-11.223, 4.941, 12.566], [-5.641, 4.948, 12.307], [-0.009, 4.912, 12.291], [-5.582, 0.836, 12.647], [0.008, 0.793, 12.67], [-11.2, 0.819, 12.473], [-8.423, 4.342, 12.56], [-2.768, 4.248, 12.581], [-13.997, 4.294, 12.721], [-7.414, 6.41, 13.6], [-1.847, 6.357, 13.526], [-13.05, 6.459, 13.574], [-6.55, 3.002, 13.551], [-0.882, 2.945, 13.518], [-12.174, 2.87, 13.572], [-4.33, 4.937, 15.157], [-2.181, 1.481, 15.792], [-8.469, 4.384, 15.729], [-6.292, 1.152, 15.981], [-12.514, 4.712, 16.009], [-10.286, 0.928, 15.343], [-16.499, 5.183, 15.388], [-14.808, 1.723, 15.205], [-4.138, 0.841, 19.432], [-2.068, 4.358, 19.133], [-8.422, 0.851, 19.326], [-6.224, 4.326, 19.231], [-12.568, 0.892, 19.14], [-10.426, 4.342, 19.404], [-16.722, 0.853, 19.289], [-14.717, 4.317, 19.382], [-4.147, 3.513, 22.836], [-2.046, 0.043, 22.836], [-8.348, 3.513, 22.836], [-6.248, 0.043, 22.836], [-12.55, 3.513, 22.836], [-10.449, 0.043, 22.836], [-16.752, 3.513, 22.836], [-14.651, 0.043, 22.836], [-4.147, 5.827, 26.338], [-2.046, 2.357, 26.338], [-8.348, 5.827, 26.338], [-6.248, 2.357, 26.338], [-12.55, 5.827, 26.338], [-10.449, 2.357, 26.338], [-16.752, 5.827, 26.338], [-14.651, 2.357, 26.338]]}, "structure_relaxed_by_DFT": {"cell_angstrom": [[0.0, 6.94, 0.0], [-16.807, 0.0, 0.0], [0.0, 0.0, 31.838]], "elements": ["Si", "Si", "Si", "Si", "Si", "Si", "Pt", "Pt", "Pt", "Pt", "Pt", "Pt", "Pt", "Pt", "Pt", "Pt", "Pt", "Pt", "Si", "Si", "Si", "Si", "Si", "Si", "Si", "Si", "Si", "Si", "Si", "Si", "Pt", "Pt", "Pt", "Pt", "Pt", "Pt", "Pt", "Pt", "Pt", "Pt", "Pt", "Pt", "Si", "Si", "Si", "Si", "Si", "Si", "Si", "Si", "Si", "Si", "Si", "Si", "Pt", "Pt", "Pt", "Pt", "Pt", "Pt", "Pt", "Pt", "Pt", "Pt", "Pt", "Pt", "Si", "Si", "Si", "Si", "Si", "Si", "Sr", "Sr", "Sr", "Sr", "Sr", "Sr", "Sr", "Sr", "Sr", "Sr", "Sr", "Sr", "Sr", "Sr", "Sr", "Sr", "Sr", "Sr", "Sr", "Sr", "Sr", "Sr", "Sr", "Sr", "Sr", "Sr", "Sr", "Sr", "Sr", "Sr", "Sr", "Sr"], "positions_angstrom": [[-9.383, 2.981, 5.501], [-3.781, 2.981, 5.501], [-14.986, 2.981, 5.501], [-10.222, 6.449, 5.5], [-4.62, 6.449, 5.5], [-15.825, 6.449, 5.5], [-8.416, 5.042, 6.463], [-2.814, 5.042, 6.463], [-14.018, 5.042, 6.463], [-11.189, 1.569, 6.464], [-5.586, 1.569, 6.464], [-16.791, 1.569, 6.464], [-5.563, 4.416, 6.581], [-16.767, 4.416, 6.581], [-11.165, 4.416, 6.581], [-8.44, 0.948, 6.579], [-2.838, 0.948, 6.579], [-14.042, 0.948, 6.579], [-7.392, 2.991, 7.358], [-1.79, 2.991, 7.358], [-12.995, 2.991, 7.358], [-6.612, 6.46, 7.358], [-1.009, 6.46, 7.358], [-12.214, 6.46, 7.358], [-9.465, 4.65, 8.529], [-3.863, 4.65, 8.529], [-15.067, 4.65, 8.529], [-10.143, 1.18, 8.53], [-4.541, 1.18, 8.53], [-15.745, 1.18, 8.53], [-8.436, 6.689, 9.333], [-2.833, 6.689, 9.333], [-14.038, 6.689, 9.333], [-11.172, 3.218, 9.333], [-5.57, 3.218, 9.333], [-16.774, 3.218, 9.333], [-5.628, 6.141, 9.62], [-0.021, 6.137, 9.597], [-11.235, 6.112, 9.645], [-8.371, 2.651, 9.652], [-2.774, 2.651, 9.623], [-13.991, 2.677, 9.6], [-7.352, 4.7, 10.426], [-1.761, 4.699, 10.408], [-12.95, 4.687, 10.539], [-6.652, 1.223, 10.506], [-1.052, 1.22, 10.489], [-12.253, 1.234, 10.358], [-9.37, 6.378, 11.642], [-3.788, 6.362, 11.63], [-14.979, 6.306, 11.635], [-10.236, 2.917, 11.644], [-4.626, 2.861, 11.642], [-15.805, 2.855, 11.62], [-8.39, 1.515, 12.478], [-2.762, 1.463, 12.418], [-13.967, 1.441, 12.262], [-11.23, 4.957, 12.512], [-5.633, 4.95, 12.348], [-0.025, 4.919, 12.282], [-5.587, 0.842, 12.628], [0.014, 0.812, 12.613], [-11.216, 0.822, 12.441], [-8.418, 4.332, 12.524], [-2.79, 4.268, 12.517], [-14.015, 4.295, 12.682], [-7.422, 6.418, 13.553], [-1.835, 6.35, 13.476], [-13.046, 6.447, 13.551], [-6.574, 2.98, 13.532], [-0.918, 2.943, 13.492], [-12.188, 2.873, 13.521], [-4.313, 4.87, 15.177], [-2.184, 1.42, 15.751], [-8.456, 4.392, 15.674], [-6.308, 1.14, 15.939], [-12.499, 4.686, 15.954], [-10.298, 0.92, 15.29], [-16.508, 5.155, 15.375], [-14.789, 1.714, 15.188], [-4.142, 0.878, 19.429], [-2.07, 4.389, 19.068], [-8.436, 0.867, 19.32], [-6.211, 4.344, 19.198], [-12.572, 0.904, 19.052], [-10.423, 4.35, 19.407], [-16.714, 0.898, 19.262], [-14.711, 4.351, 19.371], [-4.151, 3.489, 22.84], [-2.05, 0.019, 22.84], [-8.353, 3.489, 22.84], [-6.252, 0.019, 22.84], [-12.554, 3.489, 22.84], [-10.453, 0.019, 22.84], [-16.756, 3.489, 22.84], [-14.655, 0.019, 22.84], [-4.151, 5.803, 26.342], [-2.05, 2.333, 26.342], [-8.353, 5.803, 26.342], [-6.252, 2.333, 26.342], [-12.554, 5.803, 26.342], [-10.454, 2.333, 26.342], [-16.756, 5.803, 26.342], [-14.655, 2.333, 26.342]]}, "work_of_adhesion_is_capped": "The calculated work to part is larger than the metal's own work of cohesion, so the work of adhesion is the latter. The work to part is the interface's, and a margin of under about 0.1 J/m² doesn't settle which would break first.", "notes_on_the_results": {"warnings": ["By PET-MAD's energies of known phases, these two would react, by 0.63 eV an atom. This is their contact before any new phase has grown."]}, "run_times": ["search of a film's placings with PET-MAD (104 atoms): 145 s on 16 vCPUs (AMD EPYC).", "r²SCAN+rVV10 relaxation of a slab, 5 runs (32 to 104 atoms): 33 to 365 s each on 16 vCPUs (AMD EPYC, Intel Xeon)."]}